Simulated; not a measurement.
{"formula": "Nb3Mo2Au", "space_group": "P4/mmm", "property": "relaxed structure and formation energy", "method": {"name": "r²SCAN", "program": "our DFT code", "known_error": "On alloys and other crystals with few anions or none in our tests, it missed measured formation enthalpies by 0.05 eV per atom and volumes by 1.5% on average. Its competing phases and elements may have used any of our builds. Put on one zero, their energies agreed within 0.13 meV per atom in nine of ten, but about one magnetic run in fifty ended in another state."}, "notes": ["A learned potential took the relaxation's first steps, and DFT finished it. No distortion of lower symmetry was looked for, except any that an order of spins or orbitals brings, so the crystal may be unstable against one.", "The values with spin–orbit coupling rest on a further run, with no atom moved. All the others leave it out. In our tests on six compounds, our DFT code and VASP differed by 0.01 eV per atom on average in the coupling's effect on the formation energy.", "The hull is built from a list of measured and predicted phases of these elements, in the same method. Most of those were relaxed by a learned potential and then loosely by DFT, which in a few left the potential's cell as it was.", "In our tests the cohesive energies of 22 transition metals missed by 0.4 eV per atom on average, and a compound carries its elements' errors in proportion.", "The states at the Fermi level are averaged over about 0.1 eV.", "A label such as Nb1 counts that element's sites, in the structure's order.", "The formation energy is relative to bcc Nb, bcc Mo and fcc Au.", "Our list of phases has no other structure of this formula, so none was compared."], "structure": {"cell": {"a": 3.275, "c": 9.58}, "sites": [["Nb", "1a", 0, 0, 0], ["Nb", "2g", 0, 0, 0.3207], ["Mo", "2h", 0.5, 0.5, 0.1691], ["Au", "1d", 0.5, 0.5, 0.5]], "relaxed_in": "r²SCAN", "before_relaxation": {"source": "a calculated one from the Alexandria database", "space_group": "P4/mmm", "cell": {"a": 3.285, "c": 9.677}, "sites": [["Nb", "1a", 0, 0, 0], ["Nb", "2g", 0, 0, 0.3196], ["Mo", "2h", 0.5, 0.5, 0.1683], ["Au", "1d", 0.5, 0.5, 0.5]]}}, "values": {"formation_energy_eV_per_atom": -0.092, "energy_above_hull_meV_per_atom": 66, "cohesive_energy_eV_per_atom": 5.76, "band_gap_eV": 0.0, "states_at_fermi_level_per_eV_per_atom": 0.93, "unenhanced_sommerfeld_coefficient_mJ_per_K2_per_mol_of_atoms": 2.18, "density_g_per_cm3": 10.79, "volume_Å3_per_atom": 17.12, "magnetic_order": "none", "formation_energy_with_spin_orbit_eV_per_atom": -0.105, "band_gap_with_spin_orbit_eV": 0.0, "states_at_fermi_level_with_spin_orbit_per_eV_per_atom": 0.95, "dimensions_of_bonding": 3, "is_polar": false, "nearest_neighbours_Å": {"Nb–Mo": 2.73, "Nb–Au": 2.88}, "neighbours": {"Nb1": "8 Mo at 2.83 Å and 6 Nb (2 at 3.07 and 4 at 3.27 Å)", "Nb2": "4 Mo at 2.73 Å, 4 Au at 2.88 Å and 6 Nb (1 at 3.07, 4 at 3.27 and 1 at 3.44 Å)", "Mo": "8 Nb (4 at 2.73 and 4 at 2.83 Å), 1 Au at 3.17 Å and 5 Mo (1 at 3.24 and 4 at 3.27 Å)", "Au": "8 Nb at 2.88 Å, 2 Mo at 3.17 Å and 4 Au at 3.27 Å"}, "lowest_mixture_of_other_formulas": [{"formula": "Nb4Mo5", "space_group": "P-3m1", "share_of_atoms": 0.583, "formation_energy_eV_per_atom": -0.133, "structure_is_by_analogy": true}, {"formula": "Nb3Au2", "space_group": "I4/mmm", "share_of_atoms": 0.37, "formation_energy_eV_per_atom": -0.193, "structure_is_from": "the Materials Project"}, {"formula": "Nb2MoAu2", "space_group": "I4/mmm", "share_of_atoms": 0.046, "formation_energy_eV_per_atom": -0.184, "structure_is_from": "our own calculations"}], "energy_above_that_mixture_meV_per_atom": 66}, "notes_on_the_results": {"notes": ["No lower state came from starting with parallel or opposed spins."]}, "run_times": {"relaxation_and_ground_state": ["The learned potential PET-MAD, first guess at the structure, which DFT may not use (6 atoms): 14 s on 4 vCPUs (AMD EPYC).", "Our DFT code, r²SCAN single point, 19 runs: from 4 s (6 atoms, 324 k-points, light settings) to 45 s (12 atoms, 192 k-points, spin-polarised, light settings) on 4 vCPUs (AMD EPYC), summing to 5.1 min.", "Our DFT code, r²SCAN relaxation (6 atoms, 384 k-points, 6 steps): 12 s on 4 vCPUs (AMD EPYC).", "Our DFT code, r²SCAN single point with band energies (6 atoms, 432 k-points, bands at 205 k-points): 16 s on 4 vCPUs (AMD EPYC).", "Our DFT code, r²SCAN single point with density of states (6 atoms, 243 k-points, 1,944-point k-mesh for the density of states): 7 s on 4 vCPUs (AMD EPYC).", "Our DFT code, r²SCAN+SOC single point with density of states (6 atoms, 243 k-points, 1,944-point k-mesh for the density of states): 19 s on 16 vCPUs (AMD EPYC).", "Together these used 29 vCPU-minutes."]}}